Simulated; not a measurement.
{"material": "amorphous Ta₅₉Y₂₂Si₁₉ oxide", "nominal_atomic_percent": {"O": 68.6, "Si": 5.97, "Ta": 18.52, "Y": 6.91}, "how_its_cells_were_made": "The learned potential PET-MAD-S 1.6 cooled 6 melts of about 102 atoms (starting temperature 3900 to 4500 K) at 87 to 99 K/ps, with its pressure corrected to DFT's, to 45% of their starting temperature, and then to 300 K in a few ps. VASP, in r²SCAN+rVV10 without spin, then relaxed each glass's atoms and volume at 0 K. Springs kept the hot anions from pairing. So fast a quench leaves more disorder than a real glass has, and the composition may really crystallise or unmix.", "cell": "Number 3 of 6. One cell's values scatter about the glass's.", "atoms_in_the_cell": {"O": 70, "Si": 6, "Ta": 19, "Y": 7}, "structure": {"method": "A learned potential's quench, last relaxed in r²SCAN+rVV10 by our DFT code.", "cubic_cell_side_angstrom": 11.276, "positions_angstrom": {"O": [[2.34, 5.54, 7.32], [8.63, 10.33, 8.23], [8.65, 7.12, 7.12], [9.08, 6.21, 2.04], [10.04, 10.71, 2.53], [3.53, 6.24, 10.11], [0.05, 10.74, 9.73], [5.46, 9.9, 5.69], [11.22, 9.41, 4.48], [10.0, 7.84, 9.78], [1.52, 2.83, 2.67], [5.6, 10.66, 8.71], [0.8, 5.59, 9.47], [6.86, 1.15, 6.78], [0.81, 4.38, 0.56], [9.51, 2.22, 9.58], [10.02, 5.74, 5.02], [3.98, 1.05, 6.8], [5.4, 5.99, 8.22], [10.31, 9.2, 6.95], [0.38, 5.43, 2.84], [6.57, 11.27, 3.07], [5.36, 8.85, 3.19], [2.37, 10.17, 11.03], [8.56, 11.03, 11.04], [2.33, 0.48, 8.91], [10.64, 0.69, 7.24], [4.29, 2.99, 3.65], [0.14, 2.68, 4.9], [8.88, 1.7, 3.6], [3.23, 5.8, 1.65], [4.62, 2.0, 9.72], [6.13, 4.85, 5.98], [4.32, 7.36, 6.24], [1.92, 8.96, 9.02], [5.77, 9.97, 0.94], [4.62, 8.37, 9.81], [10.93, 1.3, 0.67], [3.51, 7.42, 3.65], [7.08, 2.14, 10.72], [1.48, 7.0, 0.11], [3.85, 0.57, 3.32], [4.16, 3.58, 7.49], [9.2, 8.06, 4.49], [3.93, 4.9, 4.99], [7.88, 9.01, 2.25], [8.84, 11.1, 5.61], [10.29, 3.52, 2.32], [0.04, 6.83, 7.27], [1.95, 9.61, 2.78], [11.14, 4.26, 7.43], [5.77, 5.83, 3.15], [2.23, 3.43, 9.43], [6.42, 2.3, 4.45], [4.97, 1.15, 0.94], [0.99, 7.19, 4.71], [3.68, 3.81, 0.17], [6.3, 4.55, 10.46], [2.58, 9.6, 5.3], [1.74, 2.31, 6.9], [3.54, 8.33, 1.05], [6.01, 3.24, 1.88], [9.2, 4.82, 10.86], [1.22, 0.4, 4.27], [5.77, 6.79, 0.52], [7.86, 4.48, 4.08], [10.86, 8.07, 1.75], [9.1, 2.82, 6.2], [7.26, 7.84, 9.42], [7.99, 4.27, 8.29]], "Si": [[0.6, 4.0, 2.12], [9.64, 10.7, 6.97], [0.79, 5.55, 7.85], [1.64, 10.49, 9.58], [6.48, 9.78, 2.39], [1.4, 10.09, 4.22]], "Ta": [[3.25, 2.16, 8.42], [8.88, 8.36, 8.46], [10.05, 0.66, 10.52], [2.82, 8.11, 10.52], [8.18, 3.64, 9.95], [4.64, 6.88, 2.04], [11.15, 2.5, 6.68], [2.26, 4.89, 10.69], [5.69, 4.29, 4.21], [5.4, 3.08, 0.04], [8.1, 1.58, 5.22], [5.39, 1.55, 2.83], [5.71, 6.84, 9.86], [5.48, 11.26, 7.0], [4.17, 8.63, 4.96], [9.68, 8.99, 2.88], [10.75, 7.62, 5.59], [4.18, 5.35, 6.81], [9.5, 5.04, 3.3]], "Y": [[10.52, 6.46, 0.09], [10.87, 1.35, 2.91], [2.49, 2.15, 4.64], [1.58, 7.3, 2.55], [6.44, 0.01, 10.59], [8.3, 5.09, 6.36], [3.56, 10.5, 1.54]]}}, "density": {"method": "The volume that VASP's r²SCAN+rVV10 gave after the learned potential's quench.", "known_error": "It was 4% from the measured density (root mean square) in 45 oxide glasses and dense films.", "g_per_cm3": 6.19}, "thermal_conductivity": {"method": "Calculated by the harmonic theory of Allen and Feldman, in r²SCAN+rVV10 without spin, by our plane-wave PAW DFT code. That relaxed the cell's atoms again at its volume, to 0.003 eV/Å, and found its force constants by perturbation theory, at 500 eV and Γ. They were interpolated to 4×4×4 wavevectors, with the long-ranged forces of the Born charges. A mode's diffusivity sums its couplings to the others by the heat flux, and we gave that sum's delta function a Gaussian's standard deviation of 1.1 meV, which is four spacings of the lower half of the modes. The modes have Bose–Einstein statistics, and the structure is frozen at every temperature. Anharmonicity, the long free paths of sound waves, any electrons' heat and a film's interfaces are left out.", "known_error": "It usually reads low, and it failed its check on films. For about 55 bulk oxide glasses at room temperature, it gave a median 0.8 of the measured value, and 0.65 to 1.1 for eight in ten. About a quarter of those were measured as diffusivities, which we multiplied by our own heat capacities. For 19 oxide and nitride films the median was 0.8 too, but that range was 0.5 to 1.6, and it predicted the changes between one laboratory's films no better than assuming none. In–Zn and In–Ga–Zn oxides read 0.45 to 0.75, and no oxide of Hf or Zr could be checked. Other temperatures are nearly unchecked, and the cold values can be much lower still, as Si₃N₄'s was at 100 K.", "cautions": ["Some of these results are doubtful; see the notes after them."], "at_300_k_w_per_m_k": 0.659, "along_x_y_and_z_at_300_k_w_per_m_k": [0.626, 0.7, 0.651], "by_temperature_w_per_m_k": {"100 K": 0.368, "150 K": 0.481, "200 K": 0.558, "250 K": 0.615, "300 K": 0.659, "400 K": 0.718, "500 K": 0.755, "600 K": 0.778}, "notes_on_the_results": {"cautions": ["In this cell, some interpolated modes away from Γ are imaginary, and are left out."]}}, "dielectric_response": {"method": "Perturbation theory in r²SCAN+rVV10 by our DFT code, on a shifted 2×2×2 mesh, with the ions' part from the harmonic modes at Γ. One soft mode can dominate that part in a cell.", "known_error": "These weren't themselves checked against measurements. In 356 oxide cells both constants were a median 2% above those of a method in VASP, whose static constant erred by about 25% against measured oxides. That one was 1.6 to 1.8 times too high for five of nine films with much La or Zr, and only 0.4 to 0.6 of the four highest measured constants, those of Nb₂O₅, SrTa₂O₆, LaLuO₃ and a bismuth borate.", "electronic_dielectric_constant": 3.65, "static_dielectric_constant": 12.9, "mean_born_charges_e": {"O": -2.2, "Si": 3.73, "Ta": 5.44, "Y": 4.03}}, "run_times": ["r²SCAN+rVV10 relaxation, perturbation theory with a field and Allen–Feldman sums in our DFT code (102 atoms): 622 s on 16 vCPUs (AMD EPYC)."]}